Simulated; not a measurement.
{"formula": "CeRu4P12", "space_group": "Im-3", "property": "relaxed structure and ground state", "method": {"name": "optB88-vdW", "program": "VASP 6.6.1", "in_general": "The crystal is relaxed with density functional theory in VASP, a plane-wave PAW code, using optB88-vdW, a nonlocal van der Waals functional, with spin. DFT starts from a learned potential's guess (PET-MAD or PET-OMat) where that lies near the starting structure, and from the starting structure too where the guess goes far. A few collinear magnetic orders are tried wherever a moment survives, and the relaxation keeps the starting symmetry unless such an order lowers it. All this is at 0 K, for perfectly ordered crystals, without zero-point energy, spin–orbit coupling or a Hubbard U. VASP gives the energies, forces and stresses, and our own optimiser moves the atoms and the cell, with the stress corrected for the finite cutoff."}, "notes": ["Ce's 4f electrons are in the valence. Functionals often place such levels poorly, and we haven't tested optB88-vdW on them."], "structure": {"cell": {"a": 8.122}, "sites": [["Ce", "2a", 0, 0, 0], ["Ru", "8c", 0.25, 0.25, 0.25], ["P", "24g", 0, 0.1438, 0.3554]], "relaxed_in": "optB88-vdW", "starting_structure": "a calculated one from the Materials Project", "before_relaxation": {"space_group": "Im-3", "cell": {"a": 8.055}, "sites": [["Ce", "2a", 0, 0, 0], ["Ru", "8c", 0.25, 0.25, 0.25], ["P", "24g", 0, 0.1433, 0.3565]]}}, "values": {"volume_Å3_per_atom": 15.76, "density_g_per_cm3": 5.68, "formation_energy_eV_per_atom": -0.682, "band_gap_eV": 0.18, "least_direct_gap_eV": 0.18, "magnetic_order": "none"}, "notes_on_the_results": {"notes": ["Relaxed CeRu₄P₁₂: space group Im-3, 17 atoms in the primitive cell, 15.76 Å³ per atom, 5.68 g/cm³", "Neighbours: Ce has 12 P at 3.11 Å and 8 Ru at 3.52 Å. Ru has 6 P at 2.37 Å and 2 Ce at 3.52 Å [RuP₆ octahedron, angles 83 to 97°]. P has 2 P at 2.34 and 2.35 Å, 2 Ru at 2.37 Å and 1 Ce at 3.11 Å.", "Formation energy: −0.682 eV per atom, from fcc Ce (space group Fm-3m), hcp Ru (space group P6_3/mmc) and black P (space group Cmce; measured enthalpies usually start from red P or else from white P, which lies higher).", "Magnetism: no moments survive from a start with parallel spins.", "Band gap (optB88-vdW): 0.18 eV, direct, at Γ."]}, "run_times": {"this_calculation": ["VASP, optB88-vdW single point, 3 runs (17 atoms): from 2.1 min (3×3×3 k-mesh, spin-polarised, light settings) to 2.5 min (128 k-points) on 32 vCPUs, summing to 7.0 min.", "The learned potential PET-OMat, finite-difference Hessian to precondition DFT's relaxation (17 atoms): 13 s on 4 vCPUs (AMD EPYC).", "VASP, optB88-vdW relaxation (17 atoms, 32 k-points, 3 steps): 3.1 min on 32 vCPUs (AMD EPYC).", "VASP, optB88-vdW single point with band energies (17 atoms, 5×5×5 k-mesh, bands at 37 k-points): 2.6 min on 32 vCPUs (AMD EPYC).", "Together these used 6.8 vCPU-hours."]}}